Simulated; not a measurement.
{"subject": "A step of wet etching: the Si–Si bond of SiH–Si at a corner of a ten-atom cage cut from silicon and capped with H, as on a (111) face, attacked in water by HF with H₃O⁺, with 3 further water molecules", "context": "The cluster is a free molecule that stands for one site of silicon, with no lattice to hold it. The etchant is met in acidified HF. Clusters and etchants are crossed systematically, so this needn't be a workable etch, and one step's rate isn't a film's etch rate.", "cluster_smiles": "[SiH2]1[SiH]2[SiH2][SiH]3[SiH2][SiH]1[SiH2][SiH:1]([SiH2]2)[SiH2:2]3", "etchant_smiles": "[FH:3].[OH3+]", "numbered_atoms": "1 is the centre, 2 leaves it, and 3 or an atom like it attacks. Protons on N, O, S and halogens are free to move, so the names are of the starting forms.", "total_charge": 1, "method": {"search": "A learned potential (OrbMol-v2), with a correction for the solvent that we fitted to DFT, searched at random for the complexes, intermediates and saddles, with protons passing directly or by way of the other molecules. It kept only paths on which the named etchant breaks the named bond, though a water may bind the centre too, and which leave the cluster's other bonds whole. So an attack by another of the molecules, on another bond or on a capping group may be faster. Most of that search ran on a quicker network that we taught to copy the potential, which then refined the lowest. All structures are closed shells, so no path by way of radicals, or of the solid's own electrons and holes, was searched.", "structures_and_vibrations": "B3LYP-D4 in PySCF, in a C-PCM continuum of water with SMD's radii (but at least 2 Å for metals), then converged the lowest candidates, followed each saddle downhill to both its ends by relaxations in short steps, and gave the vibrations, by differences of its forces. Its basis is def2-SVP on H to F, and def2-TZVP on heavier atoms without the main groups' f functions, with diffuse functions on N, chalcogens and halogens. Every structure, vibration and energy here is from DFT or beyond. ", "energies": "Final energies are single points by PySCF, in the def2-TZVPD basis with density fitting, in SMD's continuum of water at 25 °C, with SMD18's radii for Br and I and at least 2 Å for each metal. Elements past Kr have def2's scalar-relativistic core potentials, and there is no other relativity, no spin–orbit coupling and no counterpoise correction. The second continuum is C-PCM, with 1.2 times the van der Waals radii (1.32 Å for H, and at least 2.4 Å for metals) and no surface tensions. The values in a vacuum are on the same structures. There most ions with two or more negative charges don't bind their last electrons, which only the basis holds in. CCSD(T) is a composite estimate of its basis limit in a vacuum, with ωB97M-V's solvation energy added: Hartree–Fock in quadruple zeta, MP2's correlation extrapolated from triple and quadruple zeta (both by PySCF), and Psi4's DLPNO-CCSD(T) less its local MP2 in triple zeta, with its normal cut-offs, but for a tight one on pairs and looser ones on triples. The bases are jun-cc-pV(n+d)Z for H, B to F and Al to Cl, cc-pwCVnZ for the d block, and aug-cc-pwCVnZ less its highest diffuse shell for the heavier p block, with core potentials from Cu on. The d block's outer cores and the heavier p block's d shells are correlated, and other cores are frozen. On 14 small reactions of ours, the local approximation was 0.014 eV (0.6% of their mean size) from canonical CCSD(T) on average, and at most 0.04 eV (3%), and bound every complex a little too weakly.", "charges_and_bond_orders": "Charges, Wiberg's bond orders (both in intrinsic atomic orbitals) and frontier levels are ωB97M-V's in SMD. Atoms are numbered by their lines in that point's own structure, and angles are in degrees.", "free_energies": "A free energy adds to each method's energy the zero-point and thermal terms of a rigid rotor and harmonic oscillator, with Grimme's free-rotor entropy for soft modes, at 1 mol/L. Each state is the lowest arrangement that was found for it, with no symmetry number or entropy of conformers, so values are for one bond. Changes of conformer and of hydrogen bonds, the moves of protons away from an intermediate's centre or within the reactants' and products' complexes, and a metal's uptake of water are all taken to be fast.", "barriers_and_rates": "The barrier is the largest rise in free energy along the path, from the separate reactants, their complex, or any intermediate that is reached before that rise's top. B3LYP-D4, with estimated thermal terms, judges which minima off the path are so reached. But where such a minimum seemed deep enough to raise the barrier, and its way in lay within about 30 kJ/mol of that top, ωB97M-V at 25 °C settles it for all methods. Every method's barrier is along the path that is lowest by ωB97M-V, which needn't be its own lowest. Rates are Eyring's, with no tunnelling or recrossing. The continuum is that of pure water at 25 °C at every temperature, which is a rough stand-in for a hot or concentrated bath, and its own entropy is counted in the energy. Bringing molecules together costs a gas's entropy here, so a barrier from the separate reactants probably grows too fast with temperature, by roughly 15 kJ/mol in 100 K, and these rates give no reliable activation energy."}, "known_errors": "These calculations missed their check against measurements, in every method. On 31 measured rates of molecules in water, ωB97M-V's barriers are 13 kJ/mol (17%) off on average, which is over a hundredfold in rate. It orders 49 of 53 clearly different pairs of molecules' rates rightly, but its differences are about as far off as the measured ones are large. Against 19 etch rates of Si, Ge and their compounds, each taken as one site's barrier, it's 27 kJ/mol (30%) off, and orders only 16 of 21 clear pairs rightly, so it doesn't predict selectivities. Its 22 activation energies are 30 kJ/mol (51%) too low on average. No molecule tested an oxidation, fluoride's attack on Si, or any bond of Si or Ge but Si–O, and nothing tested HfO₂, ZrO₂, a low-k film or any III–V compound but AlN. For Si–Si and Si–H bonds, ωB97M-V's barriers are 4 kJ/mol (5%) off on average against five etch rates of silicon, in baths with no oxidant. In our own tests, three new searches in place of the one, with an earlier and less thorough way of following them up, moved 102 barriers by 4 kJ/mol (6%) on average, 13 of them by over 10, and by at most 26. Converging and vibrating the structures again in a triple-zeta basis on every atom moved 21 smaller cases' barriers by 1.2 kJ/mol (1.4%) on average, and by at most 4. The forces leave out the grid's response. Adding it, on a finer grid, moved 34 structures' free energies by 0.3 kJ/mol on average (0.4% of a typical barrier), and by at most 3.", "separate_reactants": {"about": "The zero of every level is the cluster alone at 1 mol/L, and the etchant together with its waters at 1 mol/L, each in the continuum. That leaves out the coming together of HF and H₃O⁺ from a dilute bath, whose free energy is +21 kJ/mol by ωB97M-V at 1 mol/L, from three waters round each.", "cluster": {"centre": "Si8", "centre's_charge": 0.03, "centre's_neighbours": [{"atoms": "Si8–Si10", "group": "SiH₂(Si), which leaves", "length_ang": 2.347, "bond_order": 0.99, "charge": 0.24}, {"atoms": "Si8–Si7", "group": "SiH₂(Si)", "length_ang": 2.347, "bond_order": 0.99, "charge": 0.24, "angle_from_the_leaving_atom": 109}, {"atoms": "Si8–Si9", "group": "SiH₂(Si)", "length_ang": 2.347, "bond_order": 0.99, "charge": 0.24, "angle_from_the_leaving_atom": 109}, {"atoms": "Si8–H22", "group": "H", "length_ang": 1.492, "bond_order": 0.96, "charge": -0.08, "angle_from_the_leaving_atom": 110}], "highest_filled_eV": -9.508, "lowest_empty_eV": 0.382}, "etchant_with_its_waters": {"molecules": "HF + H₃O⁺ + 3 H₂O", "highest_filled_eV": -12.274, "imaginary_modes_counted_as_real_per_cm": ["30i"]}}, "mechanism": "direct: no adduct of the new group was found to lie on the path", "lowest_path_found": [{"point": "the reactants' complex", "molecules": "Si₁₀H₁₆ + HF + H₃O⁺ + 3 H₂O", "free_energy_at_25_C_kJ_per_mol": {"ωB97M-V": 31.8, "PBE0-D3(BJ)": 27.5, "r²SCAN-D4": 32.9, "LC-ωPBE-D3(BJ)": 28.9, "ωB97M-V in C-PCM": 41.5}, "energy_without_thermal_terms_by_ωB97M-V_kJ_per_mol": -23.0, "centre": "Si8", "centre's_charge": 0.04, "centre's_neighbours": [{"atoms": "Si8–Si10", "group": "SiH₂(Si), which leaves", "length_ang": 2.347, "bond_order": 0.99, "charge": 0.24}, {"atoms": "Si8–Si7", "group": "SiH₂(Si)", "length_ang": 2.347, "bond_order": 0.99, "charge": 0.24, "angle_from_the_leaving_atom": 110}, {"atoms": "Si8–Si9", "group": "SiH₂(Si)", "length_ang": 2.345, "bond_order": 0.99, "charge": 0.23, "angle_from_the_leaving_atom": 108}, {"atoms": "Si8–H27", "group": "H", "length_ang": 1.492, "bond_order": 0.96, "charge": -0.08, "angle_from_the_leaving_atom": 110}]}, {"point": "saddle 1", "what": "Between the two ends of its descents, Si8–F11 forms, Si8–Si10 breaks, H35 moves from O13 to O12, H36 moves from F11 to O13 and H39 moves from O14 to Si10.", "unstable_mode_per_cm": "208i", "that_mode_mostly_changes": ["Si10–H39", "O14–H39"], "free_energy_at_25_C_kJ_per_mol": {"ωB97M-V": 153.7, "PBE0-D3(BJ)": 161.5, "r²SCAN-D4": 158.4, "LC-ωPBE-D3(BJ)": 173.0, "ωB97M-V in C-PCM": 175.8}, "energy_without_thermal_terms_by_ωB97M-V_kJ_per_mol": 96.6, "centre": "Si8", "centre's_charge": 0.67, "centre's_neighbours": [{"atoms": "Si8–Si10", "group": "SiH₂(Si), which leaves", "length_ang": 3.466, "bond_order": 0.12, "charge": -0.24}, {"atoms": "Si8–Si7", "group": "SiH₂(Si)", "length_ang": 2.364, "bond_order": 0.97, "charge": 0.21, "angle_from_the_leaving_atom": 80}, {"atoms": "Si8–Si9", "group": "SiH₂(Si)", "length_ang": 2.359, "bond_order": 0.97, "charge": 0.19, "angle_from_the_leaving_atom": 84}, {"atoms": "Si8–F11", "group": "F", "length_ang": 1.691, "bond_order": 0.53, "charge": -0.59, "hydrogen_bonds_accepted": 1, "angle_from_the_leaving_atom": 174}, {"atoms": "Si8–H27", "group": "H", "length_ang": 1.48, "bond_order": 0.92, "charge": -0.13, "angle_from_the_leaving_atom": 73}], "other_changing_bonds": [{"atoms": "Si10–H39", "length_ang": 2.047, "bond_order": 0.3}, {"atoms": "O12–H35", "length_ang": 1.078, "bond_order": 0.56}, {"atoms": "O13–H35", "length_ang": 1.396, "bond_order": 0.27}, {"atoms": "O14–H39", "length_ang": 1.095, "bond_order": 0.56}]}, {"point": "the products' complex", "molecules": "Si₁₀H₁₇F + H₃O⁺ + 3 H₂O", "free_energy_at_25_C_kJ_per_mol": {"ωB97M-V": -30.1, "PBE0-D3(BJ)": -3.8, "r²SCAN-D4": -8.8, "LC-ωPBE-D3(BJ)": -13.5, "ωB97M-V in C-PCM": -24.5}, "energy_without_thermal_terms_by_ωB97M-V_kJ_per_mol": -75.3, "centre": "Si8", "centre's_charge": 0.71, "centre's_neighbours": [{"atoms": "Si8–Si10", "group": "SiH₃(Si), which leaves", "length_ang": 4.141, "bond_order": 0, "charge": 0.43}, {"atoms": "Si8–Si7", "group": "SiH₂(Si)", "length_ang": 2.362, "bond_order": 0.97, "charge": 0.2}, {"atoms": "Si8–Si9", "group": "SiH₂(Si)", "length_ang": 2.361, "bond_order": 0.97, "charge": 0.19}, {"atoms": "Si8–F11", "group": "F", "length_ang": 1.665, "bond_order": 0.57, "charge": -0.58, "hydrogen_bonds_accepted": 1}, {"atoms": "Si8–H27", "group": "H", "length_ang": 1.487, "bond_order": 0.93, "charge": -0.12}], "imaginary_modes_counted_as_real_per_cm": ["8i"]}], "barrier": {"at_25_C_kJ_per_mol": {"ωB97M-V": 153.7, "PBE0-D3(BJ)": 161.5, "r²SCAN-D4": 158.4, "LC-ωPBE-D3(BJ)": 173.0, "ωB97M-V in C-PCM": 175.8}, "range_over_the_methods_kJ_per_mol": 22.1, "that_range_as_percent_of_ωB97M-V's_barrier": 14, "by_ωB97M-V_it_runs": "from the separate reactants to saddle 1", "its_parts_by_ωB97M-V_kJ_per_mol": {"energy_in_a_vacuum": 172.6, "the_continuum": -76.0, "zero_point_energy": 4.4, "thermal_enthalpy": 2.0, "minus_T_times_entropy": 50.7}, "the_same_rise_by_the_structures'_B3LYP-D4_kJ_per_mol": 177.1}, "rates": [{"celsius": 25, "barrier_by_ωB97M-V_kJ_per_mol": 153.7, "log10_of_the_rate_per_second_with_1_mol_per_L_of_etchant_with_its_parts_together": {"ωB97M-V": -14.1, "PBE0-D3(BJ)": -15.5, "r²SCAN-D4": -15.0, "LC-ωPBE-D3(BJ)": -17.5, "ωB97M-V in C-PCM": -18.0}}, {"celsius": 80, "barrier_by_ωB97M-V_kJ_per_mol": 163.7, "log10_of_the_rate_per_second_with_1_mol_per_L_of_etchant_with_its_parts_together": {"ωB97M-V": -11.3, "PBE0-D3(BJ)": -12.5, "r²SCAN-D4": -12.0, "LC-ωPBE-D3(BJ)": -14.2, "ωB97M-V in C-PCM": -14.6}}], "net_reaction": {"about": "That bond's reaction with the neutral reagent, between separate molecules in the continuum with no explicit water, each at 1 mol/L but for water, which is pure. Against eight measured equilibria, ωB97M-V's net reactions are 28 kJ/mol (109%) too favourable for the four in which HF replaces a borate's OH, and 6 (47%) off on average for the rest. Against the NBS tables (Wagman et al., J. Phys. Chem. Ref. Data 11, Suppl. 2, 1982), ωB97M-V in SMD hydrates a lone HF 14 kJ/mol (43%) too weakly, and a water 4 kJ/mol (16%) too strongly, which by itself makes the side with HF too high.", "smiles": "F + [SiH2]1[SiH]2[SiH2][SiH]3[SiH2][SiH]1[SiH2][SiH]([SiH2]2)[SiH2]3 >> F[SiH]1[SiH2][SiH]2[SiH2][SiH]([SiH3])[SiH2][SiH]([SiH2]1)[SiH2]2", "free_energy_at_25_C_kJ_per_mol": {"ωB97M-V": -56.3, "PBE0-D3(BJ)": -34.9, "r²SCAN-D4": -51.8, "LC-ωPBE-D3(BJ)": -38.6, "CCSD(T)": -46.2, "ωB97M-V in C-PCM": -55.8}, "energy_without_thermal_terms_by_ωB97M-V_kJ_per_mol": -82.7}, "other_saddles_or_held_points": {"about": "These are the structures' own B3LYP-D4 energies, with no thermal terms, above the reactants' complex. None is on the paths above.", "list": [{"between": ["the reactants' complex", "an adduct"], "is_a_saddle": true, "energy_kJ_per_mol": 101.0, "changing_bonds_ang": ["Si–F 1.78", "F–H 2.77"]}, {"between": ["the products' complex", "an intermediate with the bond broken and a new group on the centre"], "is_a_saddle": true, "energy_kJ_per_mol": 129.6, "changing_bonds_ang": ["Si–H 1.94", "O–H 1.11", "O–H 1.33", "O–H 1.15"]}, {"between": ["an intermediate with the bond broken and a new group on the centre", "an adduct"], "is_a_saddle": false, "energy_kJ_per_mol": 138.8, "changing_bonds_ang": ["Si–Si 3.82"]}, {"between": ["the reactants' complex", "an intermediate with the bond broken and a new group on the centre"], "is_a_saddle": false, "energy_kJ_per_mol": 143.9, "changing_bonds_ang": ["Si–Si 4.22"]}]}, "starts_in_the_search": 8193, "series": ["A bond at a corner of a ten-atom cage cut from silicon and capped with H, as on a (111) face, in which what changes is the centre's groups", "Si–Si bonds of a centre with H in cages cut from silicon, in which what changes is the site", "MH–M′ in a ten-atom cage, as on a (111) face, in which what changes is the elements", "SiH–Si at a corner of a ten-atom cage cut from silicon and capped with H, as on a (111) face with each etchant"], "structures_ang": {"the separate cluster": ["Si 2.608 -0.470 -0.555", "Si 1.339 -1.629 1.045", "Si -0.480 -2.666 -0.016", "Si -1.821 -1.046 -1.058", "Si -0.543 0.114 -2.649", "Si 1.279 1.159 -1.601", "Si 0.479 2.664 0.014", "Si -0.793 1.516 1.619", "Si 0.545 -0.113 2.651", "Si -2.605 0.468 0.556", "H 3.126 -1.426 -1.574", "H 3.776 0.179 0.103", "H 2.189 -2.660 1.708", "H -1.287 -3.418 0.986", "H 0.016 -3.638 -1.030", "H -2.979 -1.706 -1.727", "H -0.052 -0.833 -3.688", "H -1.392 1.138 -3.322", "H 2.089 1.896 -2.615", "H -0.364 3.701 -0.643", "H 1.624 3.352 0.674", "H -1.299 2.478 2.642", "H -0.253 -0.840 3.678", "H 1.694 0.539 3.339", "H -3.433 -0.253 1.562", "H -3.466 1.494 -0.097"], "the reactants' complex": ["Si -1.846 2.426 2.235", "Si 0.021 1.769 0.971", "Si -0.397 2.242 -1.290", "Si -2.269 1.035 -2.030", "Si -4.133 1.686 -0.759", "Si -3.743 1.243 1.514", "Si -3.385 -1.061 1.790", "Si -1.517 -1.729 0.537", "Si 0.371 -0.534 1.249", "Si -1.875 -1.260 -1.734", "F 4.357 -1.627 1.609", "O 2.484 -1.855 -2.029", "O 3.417 0.639 -1.547", "O 3.317 -3.194 0.168", "O 4.165 0.780 0.768", "H -2.076 3.889 2.081", "H -1.601 2.150 3.678", "H 1.236 2.510 1.421", "H 0.791 1.880 -2.116", "H -0.632 3.702 -1.466", "H -2.513 1.324 -3.473", "H -5.340 0.942 -1.216", "H -4.389 3.140 -0.957", "H -4.929 1.666 2.315", "H -3.161 -1.371 3.230", "H -4.591 -1.813 1.344", "H -1.282 -3.192 0.714", "H 0.654 -0.827 2.682", "H 1.551 -0.952 0.453", "H -3.029 -2.046 -2.252", "H -0.667 -1.663 -2.513", "H 2.537 -3.584 0.597", "H 2.978 -2.728 -0.645", "H 1.516 -1.861 -2.129", "H 3.526 1.273 1.314", "H 3.051 -0.267 -1.739", "H 2.694 1.262 -1.735", "H 2.828 -2.230 -2.856", "H 3.872 -2.334 0.965", "H 3.786 0.728 -0.283", "H 4.219 -0.157 1.135"], "saddle 1": ["Si 2.453 2.871 -0.293", "Si 0.466 2.403 -1.450", "Si 0.882 1.228 -3.437", "Si 1.988 -0.777 -2.950", "Si 4.030 -0.182 -1.971", "Si 3.635 0.879 0.082", "Si 2.421 -0.468 1.577", "Si 0.066 -0.326 1.432", "Si -0.972 1.194 -0.042", "Si 0.752 -2.128 -1.448", "F -0.274 0.394 2.924", "O -4.248 0.094 2.029", "O -2.787 1.135 3.732", "O -2.288 -2.323 -0.886", "O -3.325 -2.295 1.506", "H 3.294 3.809 -1.089", "H 2.136 3.537 1.002", "H -0.228 3.689 -1.762", "H -0.432 0.970 -4.096", "H 1.667 2.101 -4.358", "H 2.301 -1.439 -4.256", "H 4.862 -1.396 -1.730", "H 4.835 0.742 -2.822", "H 4.933 1.197 0.749", "H 2.876 -1.882 1.532", "H 2.711 0.041 2.950", "H -0.617 -1.632 1.575", "H -1.645 2.183 0.853", "H -2.046 0.530 -0.827", "H 0.457 -3.280 -2.389", "H 1.874 -2.748 -0.656", "H -2.669 -2.554 2.178", "H -3.884 -0.829 1.818", "H -4.238 0.612 1.204", "H -3.605 0.573 2.750", "H -1.852 0.942 3.506", "H -2.864 2.104 3.733", "H -2.751 -1.631 -1.396", "H -1.221 -2.079 -0.903", "H -2.657 -2.303 0.064", "H -4.035 -2.958 1.565"], "the products' complex": ["Si -0.333 -1.316 -2.239", "Si -0.723 0.821 -1.355", "Si -3.032 1.229 -1.247", "Si -4.103 -0.367 0.103", "Si -3.676 -2.509 -0.757", "Si -1.370 -2.933 -0.892", "Si -0.421 -2.969 1.262", "Si 0.670 -0.972 1.894", "Si 0.188 1.065 0.802", "Si -3.380 -0.228 2.331", "F 2.272 -1.254 1.544", "O 3.640 -0.652 -0.852", "O 4.092 2.229 1.981", "O 4.235 1.820 -0.562", "O 2.600 3.390 -1.796", "H 1.131 -1.580 -2.313", "H -0.881 -1.386 -3.621", "H -0.092 1.847 -2.238", "H -3.615 1.165 -2.616", "H -3.267 2.596 -0.706", "H -5.573 -0.114 0.087", "H -4.270 -2.608 -2.119", "H -4.316 -3.542 0.104", "H -1.172 -4.283 -1.497", "H 0.627 -4.026 1.318", "H -1.461 -3.295 2.275", "H 0.638 -0.797 3.370", "H -0.744 1.856 1.650", "H 1.476 1.804 0.723", "H -4.099 -1.206 3.186", "H -3.564 1.138 2.883", "H 2.979 3.744 -2.618", "H 4.167 2.017 0.438", "H 3.169 -0.945 -0.049", "H 3.021 -0.817 -1.582", "H 3.181 2.434 2.250", "H 4.622 2.982 2.286", "H 3.574 2.418 -1.059", "H -1.930 -0.551 2.402", "H 3.971 0.836 -0.705", "H 1.771 2.959 -2.066"]}, "run_times": ["search by a learned potential (OrbMol-v2) plus a model of solvation (41 atoms): 1,236 s on 32 vCPUs (AMD EPYC).", "convergence of saddles, with the descents to their ends, by B3LYP-D4 in C-PCM water, in PySCF, 6 runs (41 atoms): 1,490 to 4,949 s each on 32 vCPUs (AMD EPYC).", "relaxation of the lowest candidates by B3LYP-D4 in C-PCM water, in PySCF, 2 runs (41 atoms): 1,423 to 2,275 s each on 32 vCPUs (AMD EPYC, Intel Xeon).", "vibrations by B3LYP-D4 in C-PCM water, in PySCF, 8 runs (26 to 41 atoms): 543 to 2,166 s each on 32 vCPUs (AMD EPYC, Intel Xeon).", "def2-TZVPD single points in PySCF, in four functionals in SMD water, and in ωB97M-V also in C-PCM and a vacuum, 8 runs (41 atoms): 945 to 1,209 s each on 16 vCPUs (AMD EPYC, Intel Xeon).", "search by a learned potential (OrbMol-v2) plus a model of solvation, 3 runs (15 to 28 atoms): 37 to 392 s each on 16 vCPUs (AMD EPYC).", "relaxation of the lowest candidates by B3LYP-D4 in C-PCM water, in PySCF, 2 runs (26 to 28 atoms): 52 to 482 s each on 16 vCPUs (AMD EPYC).", "relaxation of the lowest candidates by B3LYP-D4 in C-PCM water, in PySCF, 2 runs (2 to 15 atoms): 12 to 165 s each on 4 vCPUs (AMD EPYC, Intel Xeon).", "vibrations by B3LYP-D4 in C-PCM water, in PySCF, 2 runs (2 to 15 atoms): 7 to 311 s each on 4 vCPUs (AMD EPYC).", "search by a learned potential (OrbMol-v2) plus a model of solvation (2 atoms): 11 s on 4 vCPUs (AMD EPYC).", "def2-TZVPD single points in PySCF, in four functionals in SMD water, and in ωB97M-V also in C-PCM and a vacuum, 3 runs (2 to 26 atoms): 11 to 874 s each on 4 vCPUs (AMD EPYC).", "def2-TZVPD single points in PySCF, in four functionals in SMD water, and in ωB97M-V also in C-PCM and a vacuum (28 atoms): 506 s on 8 vCPUs (AMD EPYC)."]}